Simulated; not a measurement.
{"property": "binding of a point defect to a dislocation", "host": "AlSb", "host_structure": "zinc-blende", "dislocation": "90° Shockley partial", "burgers_vector": "1/6⟨112⟩, 2.52 Å long", "line": "⟨110⟩", "glide_plane": "{111}", "core": "Sb core", "form": "glide set, with the double-period reconstruction", "defect": "N in place of Sb", "series": ["Substitutes for Sb, and its vacancy, at the 90° Shockley partial (Sb core; double period) in AlSb, by defect", "N in place of Sb at the dislocations of AlSb, by dislocation"], "definition": "The defect's energy in the perfect crystal less that at its best place found at the core, each over the same cell without it, so that a positive value means attraction. The defect is defined by the atoms added and removed, and may take any shape. The main value has the Fermi level 40% of the way up each method's own gap, which is about as near to the middle as the clean cores stay neutral in both r²SCAN and HSE06, and on each side the charge that HSE06 makes stable there, among those found. The cores' own bands keep their filling.", "cell": "A periodic cell of 576 atoms, 17.5 Å long along the line, has two straight dislocations of opposite sign, joined by a ribbon of intrinsic stacking fault. Each lies 21 Å from the nearest other, and the cell was strained to cancel its mean stress, except along the line. The two cores are chemically unlike, and can carry opposite charges, which shifts each one's electrostatic potential. One dislocation takes the defect.", "method": "Plane-wave PAW DFT in our DFT code, at 0 K, with no vibrations or spin–orbit coupling. Every run has a cutoff of 330 eV (the middle of its fade, and below the program's default for many elements), with our DFT code's larger frozen core for Sb, and Gaussian smearing of 0.01 eV. r²SCAN relaxed the structures, at its own lattice. The values in HSE06 and a dielectric-dependent r²SCAN hybrid (9.7% exact exchange, which is 1/ε∞ in r²SCAN) are single points on those. Each supercell's energy follows our DFT code's search for lower electronic states, magnetic ones included. The reference is a perfect supercell of 576 atoms with the same length along the line. Forces are under 0.02 eV/Å, at the k-point (¼, ¼, ¼). Charged cells have Kumagai and Oba's correction, with r²SCAN's static permittivity (a mean of 11.6), and the two cells are aligned by the potential at the atoms farthest from the cores. A charge counts only where our own test finds its carriers bound to the defect, and not spread through the cell or along a core. A carrier that only a hybrid's own relaxation would trap is missed.", "search": "At the core the learned potential PET-MAD made 64 relaxations, from unlike sites and from random leaps. At each charge of the main search another learned potential relaxed 44 starts. DFT relaxed 21 structures: the lowest of those and some sites picked for their strain or bonding, and at other charges its own lowest and some with a bond opened. The perfect crystal was searched likewise, with 13 in DFT.", "known_errors": "This kind of calculation missed its small check against measurements. In Si, r²SCAN binds neutral O 44% and neutral B 90% more strongly than measured, and neutral Au 53% more weakly, though measurements average over sites. A weaker check of sites, mostly against images of nitride alloys, passed with 9 of 10: in eight cases in GaN, AlN and diamond (four from one experiment) r²SCAN puts the solute on the observed side of the core, as its size alone would, and in GaN it picks the dislocation that gathers more Al, but not the one that gathers more Mg. Binding energies in other hosts, and the charge levels, are unchecked. In 15 repeats, a cell with 1.8 times the atoms changed r²SCAN's binding by 0.025 eV (3%) on average, and by up to 0.08 eV (20%) for a charged dopant in GaAs. In 5, a longer line changed it by 0.016 eV (1%) on average. In 29 random cases, two searches from different seeds, one twice as wide and neither with exchanges of atoms, gave main values within 0.05 eV in 25. For a vacancy and an interstitial in SiC they differed by 0.6 and 0.7 eV (19 and 66%). In 6 cases the energy at some charge differed by over 0.1 eV, so the other charges and the levels are less sure. On 67 bindings in 14 semiconductors, r²SCAN in VASP differed by 0.024 eV (2%) on average, and at most by 0.18 eV (43%), for Cu in InP. That leaves out five in which VASP ended in another spin state, and those in which it gave no value. In 58 tests of r²SCAN, PBEsol and RPBE on small cells, these settings gave forces within 0.5% of those at 600 eV with the default cores.", "doubts": ["A charged defect's binding here includes the electrostatic potential of a charged line, which depends on the distance to the other core, and in a real crystal on its screening."], "charge": {"at_the_core": -2, "in_the_perfect_crystal": 0}, "binding_energy_eV": {"r²SCAN": 1.73, "HSE06": 1.57, "dielectric-dependent r²SCAN hybrid": 1.72}, "agreement": "All find attraction. They span 0.16 eV, or 10% of their mean size.", "by_charge": {"+2": {"r²SCAN at the core": "leaves holes in a band", "r²SCAN in the perfect crystal": "leaves holes in a band"}, "0": {"r²SCAN at the core": "4 Al at 1.97–2.02 Å, 0.0 μB", "r²SCAN in the perfect crystal": "4 Al at 2.04–2.05 Å, 0.0 μB", "binding_eV": {"r²SCAN": 1.17, "HSE06": 1.21}}, "−1": {"r²SCAN at the core": "4 Al at 1.97–2.02 Å, 1.0 μB, and metastable, as freeing carriers to a band gains 0.10 eV", "r²SCAN in the perfect crystal": "4 Al at 2.02 Å, 1.0 μB"}, "−2": {"r²SCAN at the core": "3 Al at 1.83–1.85 Å, 0.0 μB", "r²SCAN in the perfect crystal": "3 Al at 1.83–1.85 Å, 0.0 μB", "binding_eV": {"r²SCAN": 2.88, "HSE06": 2.89}}}, "charge_levels": {"about": "Transitions between the charges that count, in eV above the perfect crystal's valence edge, so with no shallow, hydrogen-like ones. HSE06 has only the charges that r²SCAN makes stable, or nearly so, in or near its gap, at the core or in the crystal. The core's are given only within the window in which the clean core stays neutral, as judged by the clean array's bands and by opening a bond to trap two carriers. Here it's narrowed by a deeper trap, which separate runs found by relaxing a guest's charged form without the guest.", "r²SCAN": {"crystal's_gap": 1.52, "in_the_perfect_crystal": {"0/−2": 1.18}, "window": [0.31, 0.63], "at_the_core": "none found", "binding_eV_with_the_Fermi_level_at_the_window's_ends": [1.17, 1.78]}, "HSE06": {"crystal's_gap": 1.79, "in_the_perfect_crystal": {"0/−2": 1.38}, "window": [0.31, 0.85], "at_the_core": {"0/−2": 0.54}, "binding_eV_with_the_Fermi_level_at_the_window's_ends": [1.21, 1.84]}}, "by_place": {"about": "r²SCAN's binding at each unlike place that it relaxed, with the charge 0 there and in the perfect crystal. It leaves out 4 where the defect didn't hold that charge or the other dislocation changed, which may be lower.", "columns": ["x from the core's middle (Å)", "y", "the clean site's volume (% over the crystal's)", "nearest atoms", "binding (eV)"], "rows": [[-2.2, -4.2, -5.6, "4 Al at 1.97–2.02 Å", 1.17], [1.4, -4.2, -5.0, "4 Al at 1.98–2.03 Å", 0.98], [-9.9, 10.2, 0.1, "4 Al at 2.04 Å", -0.01, "between the dislocations"]]}, "structures_in_r²SCAN": {"about": "Of the main states. Atoms are given in Å from the guest, with z along the line, and at the core y normal to {111}. The crystal's nearest neighbours are 2.68 Å apart. A Löwdin charge depends on its basis, and suits only a comparison of the two places.", "clean_core": {"period_ang": 8.74, "in_8.74_ang_of_line": {"rings_of_3_4_5_or_7_atoms": {"5": 4, "7": 8}, "atoms_without_their_four_usual_neighbours": {"Sb bonded to 3 Al and 1 Sb": 4}}, "shortest_and_longest_bonds_ang": {"Al–Sb": [2.61, 2.79], "Sb–Sb": [2.9, 2.9]}, "least_and_greatest_bond_angle_deg": [95, 133]}, "at_the_core": {"ang_from_the_core's_middle": 0.9, "side": "the extra half-plane's (compressed)", "clean_site's_Voronoi_volume_percent_over_the_crystal's": 4.7, "clean_site's_neighbours": {"Al": 3, "Sb": 1}, "electron's_potential_energy_at_the_clean_site_over_the_far_atoms'_eV": -0.8, "nearest_atoms": "3 Al at 1.83–1.85 Å", "ang_off_its_site": 0.9, "host_atoms_that_moved_over_0.3_bonds": 1, "Lowdin_charge_e": -1.04, "moment_added_to_the_cell_muB": 0.0, "charge_correction_eV": 0.22, "atoms": ["N 0.00 0.00 0.00", "Al 0.51 0.90 -1.51", "Al -0.15 0.86 1.62", "Al -0.10 -1.85 0.02", "Sb 2.79 0.35 2.21", "Sb -2.97 0.28 2.03", "Sb 3.08 0.31 -2.13", "Sb -0.72 0.11 -3.73", "Sb 0.94 -3.12 2.22", "Sb 1.03 -3.25 -2.02", "Sb -2.46 -3.20 -0.08", "Sb 0.02 3.66 -2.03", "Sb -3.36 0.13 -2.51", "Sb -0.05 3.62 2.13", "Al -4.22 1.20 -0.13", "Al 4.21 1.22 0.09", "Al 3.42 -2.26 2.21", "Al 3.49 -2.34 -2.17", "Al -3.65 -2.32 2.10"]}, "in_the_perfect_crystal": {"nearest_atoms": "4 Al at 2.04–2.05 Å", "ang_off_its_site": 0.0, "host_atoms_that_moved_over_0.3_bonds": 0, "Lowdin_charge_e": -0.92, "moment_added_to_the_cell_muB": 0.0, "relaxation_volume_from_the_cell's_pressure_ang3": -57.9, "atoms": ["N 0.00 0.00 0.00", "Al 0.00 -2.04 0.00", "Al 1.92 0.68 0.00", "Al -0.96 0.68 1.67", "Al -0.96 0.68 -1.67", "Sb 1.20 -3.40 2.08", "Sb 1.20 -3.40 -2.08", "Sb 3.61 0.01 -2.08", "Sb 3.61 0.01 2.08", "Sb -3.60 0.00 2.09", "Sb -1.20 3.40 2.09", "Sb 2.41 3.40 0.00", "Sb -2.40 -3.41 0.00", "Sb -3.60 0.00 -2.09", "Sb -1.20 3.40 -2.09", "Sb -0.01 0.01 4.19", "Sb -0.01 0.01 -4.19"]}}, "run_times": ["r²SCAN relaxation of the host alone in the dipole's cell, with a search for lower electronic states, in our DFT code (576 atoms): 659 s on 32 vCPUs (AMD EPYC).", "a search of a defect's sites and shapes, with the learned potential PET-MAD, 2 runs (576 atoms): 182 to 283 s each on 16 vCPUs (AMD EPYC, AMD EPYC 9755).", "r²SCAN relaxation of the defect in the dipole's cell, with a search for lower electronic states, in our DFT code, 21 runs (576 atoms): 39 to 313 s each on one H100.", "relaxations with a learned potential, and not DFT, 8 runs (576 atoms): 4 to 11 s each on one shared H100.", "r²SCAN relaxation of the host after the guest has left, in the dipole's cell, with a search for lower electronic states, in our DFT code, 3 runs (576 atoms): 38 to 67 s each on one H100.", "HSE06 single point of the defect in the dipole's cell, with a search for lower electronic states, in our DFT code, 2 runs (576 atoms): 70 to 74 s each on one H100.", "HSE06 single point of the host alone in the dipole's cell, with a search for lower electronic states, in our DFT code (576 atoms): 63 s on one H100.", "r²SCAN relaxation of carriers that the clean core traps, in the dipole's cell, with a search for lower electronic states, in our DFT code, 2 runs (576 atoms): 58 to 95 s each on one H100.", "HSE06 single point of carriers that the clean core traps, in the dipole's cell, with a search for lower electronic states, in our DFT code (576 atoms): 68 s on one H100.", "dielectric-dependent r²SCAN hybrid single point of the defect in the dipole's cell, with a search for lower electronic states, in our DFT code (576 atoms): 108 s on one H100.", "dielectric-dependent r²SCAN hybrid single point of the host alone in the dipole's cell, with a search for lower electronic states, in our DFT code (576 atoms): 90 s on one H100.", "r²SCAN relaxation of the host alone in the perfect supercell, with a search for lower electronic states, in our DFT code (576 atoms): 31 s on one H100.", "r²SCAN relaxation of the defect in the perfect supercell, with a search for lower electronic states, in our DFT code, 13 runs (576 atoms): 35 to 84 s each on one H100.", "HSE06 single point of the defect in the perfect supercell, with a search for lower electronic states, in our DFT code, 3 runs (576 atoms): 67 to 72 s each on one H100.", "HSE06 single point of the host alone in the perfect supercell, with a search for lower electronic states, in our DFT code (576 atoms): 67 s on one H100.", "dielectric-dependent r²SCAN hybrid single point of the defect in the perfect supercell, with a search for lower electronic states, in our DFT code (576 atoms): 96 s on one H100.", "dielectric-dependent r²SCAN hybrid single point of the host alone in the perfect supercell, with a search for lower electronic states, in our DFT code (576 atoms): 93 s on one H100."]}